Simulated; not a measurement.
{"material": "amorphous Si₀.₇Sr₀.₃O₁.₇ on InAs", "family": "amorphous insulators on silicon, germanium and other cubic channels", "design": {"channel": "InAs", "host": "Si", "guest": "Sr", "share": 0.3, "nitrogen": 0}, "what": "one periodic stack of amorphous Si₀.₇Sr₀.₃O₁.₇ and InAs(001), with two interfaces", "formula": "In48Sr18As40O114Si42", "method": "A stack is periodic, with two abrupt interfaces on InAs(001), and has no native oxide, interlayer, hydrogen or fixed charge. Both of the channel's faces end in In. The insulator has just enough extra anions to take the electrons of the faces' cut bonds. The insulator was melted and quenched between the faces by the learned potential PET-MAD, with every mass set to 25 u, under restraints that keep the channel whole, its back bonds free of anions, the anions apart and the film unpolarised. Then r²SCAN relaxed it for up to about eight steps at one k-point, with the channel's inner planes held, and lined up the two sides by the potentials at their atoms. The insulator's edges are medians over 6 cells of the glass alone, which PET-MAD quenched and r²SCAN relaxed. They are from PBE0 with 1/ε∞ of exact exchange, in one snapshot of PET-MAD's zero-point and 300 K vibrations. The channel's edges are HSE06's at r²SCAN's lattice, with the valence edge raised as spin–orbit coupling raises r²SCAN's. The code is our DFT code, but for the channel's lattice and spin–orbit shift and the glass's ε∞, which are VASP's.", "check_against_measurements": {"summary": "This method failed its check, against internal photoemission from one group on 12 channels and photoemission from seven groups on silicon. Between channels, a change in the insulator's conduction edge over the channel's valence edge was 0.68 eV off (root mean square), where 0.5 was allowed and predicting no change gives 0.70. A change of insulator was 0.69 eV off for electrons, against 0.64, and 0.87 for holes, against 0.92. Without silica, both were about twice as far off as predicting no change. Against internal photoemission, the conduction edges of insulators other than silica lay 0.5 eV too low on silicon, on average, and 0.5 eV too high on germanium. Barriers for holes were 0.7 eV too high on average, and Al₂O₃'s and HfO₂'s on silicon 0.9 to 2.3 eV too high. Nine of the alloy channels weren't compared, SiGe among them. The channel's gap, which the barrier for electrons subtracts, is unchecked, as are the density, the permittivity and the bonds.", "properties": {}}, "caveats": ["The potential feels no long-range field, and it sets where the ions near the interface end up, and so the interface's dipole. Melting eight pairs again in r²SCAN moved their mean barriers by up to 0.7 eV, and the standard errors leave that out.", "A stack has a gap if r²SCAN gives it over 0.3 eV at its one k-point. The others are averaged in, and the mean is unsound if they are the majority.", "By our own rule, a cell is partly crystallised if its cations' strongest Bragg peak is over half a perfect crystal's. Glassy ones have 0.15 to 0.4 of it, and some lie between.", "The hybrid's gaps of these glasses can miss those of real films by about 2 eV either way. Silica's is 9.9 eV against a measured 8.9 (Afanas'ev and Stesmans, 2000)."], "this_stack": {"electron_barrier_ev": 4.228, "hole_barrier_ev": 3.458, "r2scan_gap_at_one_k_point_ev": 1.227}, "mean_of_all_stacks": {"electron_barrier_ev": 4.005, "hole_barrier_ev": 3.683, "percent_with_a_gap": 100.0}, "partly_crystallised": false, "strongest_bragg_peak_of_the_cations": 0.159, "mean_atom_of_the_channel_faces": {"bonds_to_insulator_anions": 2.312, "bonds_to_insulator_cations": 0.062, "bonds_along_the_face": 0.0, "share_with_under_four_bonds": 0.0}, "largest_force_left_ev_angstrom": 0.108, "quench_ps": 14.1, "structure_from_learned_potential": {"lattice_angstrom": [[12.219, 0.0, 0.0], [0.0, 12.219, 0.0], [0.0, 0.0, 34.264]], "sites_fractional": [["In", 0.0044, 0.0112, 0.4423], ["In", 0.2585, 0.2473, 0.4457], ["In", 0.9706, 0.4995, 0.4518], ["In", 0.2911, 0.7903, 0.4512], ["In", 0.5081, 0.9622, 0.4561], ["In", 0.7649, 0.2717, 0.4253], ["In", 0.486, 0.4899, 0.4385], ["In", 0.7138, 0.7157, 0.4421], ["As", 0.1248, 0.3843, 0.408], ["As", 0.3863, 0.1141, 0.4056], ["As", 0.1311, 0.8739, 0.405], ["As", 0.3605, 0.6303, 0.4013], ["As", 0.6154, 0.3843, 0.3913], ["As", 0.8747, 0.1152, 0.3944], ["As", 0.6209, 0.8685, 0.4], ["As", 0.8733, 0.6273, 0.401], ["In", 0.0076, 0.2561, 0.3582], ["In", 0.2542, 0.0035, 0.3584], ["In", 0.0042, 0.7535, 0.3576], ["In", 0.2428, 0.4978, 0.3572], ["In", 0.4894, 0.2408, 0.3558], ["In", 0.7434, 0.9932, 0.3543], ["In", 0.4939, 0.7441, 0.3557], ["In", 0.7553, 0.5055, 0.3535], ["As", 0.125, 0.125, 0.312], ["As", 0.375, 0.375, 0.312], ["As", 0.125, 0.625, 0.312], ["As", 0.375, 0.875, 0.312], ["As", 0.625, 0.125, 0.312], ["As", 0.875, 0.375, 0.312], ["As", 0.625, 0.625, 0.312], ["As", 0.875, 0.875, 0.312], ["In", 0.0, 0.0, 0.2675], ["In", 0.25, 0.25, 0.2675], ["In", 0.0, 0.5, 0.2675], ["In", 0.25, 0.75, 0.2675], ["In", 0.5, 0.0, 0.2675], ["In", 0.75, 0.25, 0.2675], ["In", 0.5, 0.5, 0.2675], ["In", 0.75, 0.75, 0.2675], ["As", 0.125, 0.375, 0.2229], ["As", 0.375, 0.125, 0.2229], ["As", 0.125, 0.875, 0.2229], ["As", 0.375, 0.625, 0.2229], ["As", 0.625, 0.375, 0.2229], ["As", 0.875, 0.125, 0.2229], ["As", 0.625, 0.875, 0.2229], ["As", 0.875, 0.625, 0.2229], ["In", 0.0, 0.25, 0.1783], ["In", 0.25, 0.0, 0.1783], ["In", 0.0, 0.75, 0.1783], ["In", 0.25, 0.5, 0.1783], ["In", 0.5, 0.25, 0.1783], ["In", 0.75, 0.0, 0.1783], ["In", 0.5, 0.75, 0.1783], ["In", 0.75, 0.5, 0.1783], ["As", 0.125, 0.125, 0.1337], ["As", 0.375, 0.375, 0.1337], ["As", 0.125, 0.625, 0.1337], ["As", 0.375, 0.875, 0.1337], ["As", 0.625, 0.125, 0.1337], ["As", 0.875, 0.375, 0.1337], ["As", 0.625, 0.625, 0.1337], ["As", 0.875, 0.875, 0.1337], ["In", 0.9974, 0.005, 0.0908], ["In", 0.2488, 0.258, 0.0863], ["In", 0.0093, 0.4898, 0.0887], ["In", 0.2542, 0.7477, 0.0883], ["In", 0.5021, 0.001, 0.0901], ["In", 0.7555, 0.2489, 0.0894], ["In", 0.4988, 0.5048, 0.0876], ["In", 0.7515, 0.7468, 0.0891], ["As", 0.1237, 0.3729, 0.0374], ["As", 0.396, 0.139, 0.0453], ["As", 0.1184, 0.8767, 0.049], ["As", 0.3964, 0.6459, 0.0411], ["As", 0.6425, 0.3833, 0.0451], ["As", 0.8987, 0.1459, 0.0421], ["As", 0.6261, 0.8784, 0.0442], ["As", 0.8924, 0.6307, 0.0486], ["In", 0.0442, 0.1967, 0.9808], ["In", 0.2507, 0.0107, 0.0132], ["In", 0.0104, 0.7456, 0.9973], ["In", 0.2427, 0.5374, 0.0059], ["In", 0.5358, 0.2549, 0.999], ["In", 0.785, 0.993, 0.0119], ["In", 0.4916, 0.8162, 0.9871], ["In", 0.7827, 0.5007, 0.0037], ["Si", 0.7915, 0.4241, 0.8862], ["Sr", 0.8365, 0.1118, 0.5958], ["O", 0.6877, 0.2543, 0.4777], ["O", 0.2908, 0.9712, 0.6085], ["Sr", 0.3018, 0.2927, 0.8256], ["O", 0.7456, 0.777, 0.9238], ["Si", 0.701, 0.6942, 0.7184], ["O", 0.8122, 0.7699, 0.707], ["O", 0.7657, 0.677, 0.8187], ["O", 0.623, 0.1073, 0.621], ["O", 0.172, 0.9618, 0.8183], ["Si", 0.3366, 0.5233, 0.7728], ["Si", 0.637, 0.1646, 0.5068], ["Sr", 0.5216, 0.8577, 0.8776], ["O", 0.8014, 0.139, 0.7167], ["O", 0.1039, 0.9942, 0.8911], ["O", 0.938, 0.5512, 0.5124], ["O", 0.5431, 0.4378, 0.506], ["Sr", 0.2447, 0.708, 0.5648], ["O", 0.2923, 0.7712, 0.916], ["O", 0.0679, 0.2536, 0.9223], ["O", 0.8666, 0.8519, 0.9848], ["O", 0.8853, 0.3306, 0.8855], ["O", 0.525, 0.0314, 0.7698], ["Si", 0.1156, 0.6749, 0.6632], ["O", 0.4843, 0.9808, 0.5755], ["O", 0.7023, 0.9516, 0.7251], ["O", 0.2293, 0.2055, 0.5045], ["Si", 0.1158, 0.6231, 0.7509], ["O", 0.9265, 0.8917, 0.9125], ["O", 0.2249, 0.3189, 0.6006], ["Si", 0.7211, 0.7922, 0.7984], ["O", 0.2607, 0.2319, 0.7154], ["Sr", 0.2819, 0.2222, 0.9232], ["O", 0.6535, 0.8657, 0.8275], ["O", 0.6236, 0.0436, 0.4885], ["Sr", 0.8543, 0.4462, 0.7686], ["O", 0.8023, 0.2862, 0.6643], ["Sr", 0.5191, 0.8885, 0.7209], ["O", 0.8248, 0.8603, 0.7788], ["Sr", 0.3581, 0.582, 0.6712], ["O", 0.3968, 0.353, 0.4664], ["O", 0.7239, 0.1579, 0.5422], ["Si", 0.9344, 0.2729, 0.6579], ["Sr", 0.2399, 0.1483, 0.6458], ["O", 0.4143, 0.6612, 0.8669], ["Si", 0.693, 0.5922, 0.8432], ["O", 0.0389, 0.7788, 0.6624], ["O", 0.6864, 0.9079, 0.5941], ["Sr", 0.0592, 0.4193, 0.5779], ["O", 0.5136, 0.2564, 0.8889], ["Si", 0.073, 0.4628, 0.6936], ["O", 0.5547, 0.3119, 0.6237], ["O", 0.029, 0.1122, 0.8316], ["O", 0.3256, 0.12, 0.7779], ["O", 0.7951, 0.72, 0.4951], ["O", 0.656, 0.6276, 0.8864], ["Sr", 0.5745, 0.4594, 0.7177], ["O", 0.8683, 0.372, 0.4549], ["O", 0.0531, 0.4615, 0.9068], ["Si", 0.0311, 0.2299, 0.8088], ["Si", 0.5243, 0.4382, 0.6173], ["O", 0.2394, 0.4797, 0.9504], ["O", 0.068, 0.1574, 0.4623], ["O", 0.1321, 0.872, 0.536], ["O", 0.1871, 0.6957, 0.9826], ["O", 0.8523, 0.5309, 0.9043], ["O", 0.9904, 0.0466, 0.9586], ["O", 0.4658, 0.1361, 0.8346], ["O", 0.5244, 0.9481, 0.9471], ["Si", 0.6178, 0.0373, 0.9394], ["O", 0.7331, 0.5262, 0.5237], ["O", 0.2842, 0.8471, 0.7647], ["O", 0.0425, 0.713, 0.769], ["O", 0.9193, 0.9636, 0.7207], ["O", 0.8305, 0.6798, 0.5693], ["O", 0.0245, 0.2879, 0.525], ["O", 0.2077, 0.5976, 0.8829], ["Si", 0.0187, 0.3301, 0.8891], ["Sr", 0.8297, 0.3357, 0.5198], ["Sr", 0.8836, 0.8225, 0.6235], ["O", 0.7571, 0.4729, 0.8427], ["O", 0.5503, 0.6424, 0.5386], ["O", 0.2574, 0.7773, 0.8403], ["O", 0.6816, 0.385, 0.9087], ["O", 0.8363, 0.0004, 0.6522], ["Si", 0.6618, 0.6741, 0.9315], ["Si", 0.7316, 0.2461, 0.7026], ["O", 0.7352, 0.5713, 0.7271], ["O", 0.4072, 0.7805, 0.598], ["Si", 0.5871, 0.9848, 0.6078], ["O", 0.4062, 0.3856, 0.6899], ["O", 0.2169, 0.5775, 0.7772], ["Sr", 0.5939, 0.7114, 0.6156], ["O", 0.3798, 0.4976, 0.8179], ["O", 0.2286, 0.5067, 0.5615], ["O", 0.9969, 0.3586, 0.6861], ["O", 0.3869, 0.9437, 0.8233], ["Si", 0.3014, 0.3575, 0.714], ["O", 0.0822, 0.0783, 0.5358], ["O", 0.3223, 0.872, 0.9804], ["O", 0.7431, 0.9813, 0.9464], ["O", 0.9149, 0.4422, 0.9697], ["Sr", 0.7526, 0.9048, 0.5242], ["O", 0.4908, 0.4642, 0.8836], ["Si", 0.2172, 0.1471, 0.7503], ["Si", 0.0261, 0.9512, 0.5345], ["Si", 0.8815, 0.0607, 0.6897], ["O", 0.2137, 0.6685, 0.6328], ["O", 0.6239, 0.1405, 0.9678], ["Si", 0.8228, 0.8709, 0.9403], ["O", 0.6514, 0.7507, 0.7597], ["O", 0.5074, 0.9223, 0.6417], ["O", 0.3775, 0.3511, 0.5456], ["O", 0.9503, 0.9466, 0.4943], ["O", 0.697, 0.5901, 0.9639], ["O", 0.0501, 0.5526, 0.6595], ["Si", 0.8113, 0.8847, 0.7315], ["Sr", 0.1045, 0.8706, 0.7324], ["O", 0.9264, 0.2682, 0.7864], ["O", 0.144, 0.2242, 0.7808], ["O", 0.6086, 0.7223, 0.6864], ["O", 0.3765, 0.7074, 0.498], ["Si", 0.3007, 0.4079, 0.5791], ["O", 0.6758, 0.1956, 0.8367], ["O", 0.395, 0.4627, 0.6081], ["Si", 0.1976, 0.4829, 0.9069], ["O", 0.4939, 0.3593, 0.953], ["O", 0.9733, 0.15, 0.6732], ["Si", 0.5744, 0.1642, 0.8617], ["O", 0.5127, 0.2153, 0.5157], ["O", 0.5417, 0.7261, 0.939], ["O", 0.6011, 0.0613, 0.8923], ["Si", 0.4285, 0.0545, 0.799], ["Si", 0.2307, 0.7982, 0.9573], ["O", 0.4256, 0.1484, 0.6504], ["Si", 0.0348, 0.9582, 0.9284], ["Si", 0.8315, 0.6258, 0.5267], ["Si", 0.4542, 0.3333, 0.5091], ["O", 0.0427, 0.5116, 0.7368], ["O", 0.569, 0.8258, 0.4948], ["O", 0.61, 0.2131, 0.6877], ["O", 0.3494, 0.9352, 0.4741], ["O", 0.1722, 0.6633, 0.7081], ["O", 0.2339, 0.1383, 0.8614], ["O", 0.1162, 0.8677, 0.9507], ["O", 0.5539, 0.528, 0.6493], ["O", 0.0647, 0.3183, 0.8447], ["Si", 0.5481, 0.37, 0.9107], ["O", 0.2482, 0.3835, 0.8837], ["O", 0.9332, 0.9444, 0.5685], ["Si", 0.2733, 0.8779, 0.809], ["O", 0.5996, 0.4706, 0.579], ["O", 0.2031, 0.1376, 0.9784], ["O", 0.2022, 0.431, 0.6937], ["Si", 0.2873, 0.7, 0.8761], ["O", 0.1627, 0.0537, 0.7263], ["Si", 0.4663, 0.5489, 0.8489], ["Si", 0.4049, 0.9091, 0.6078], ["Si", 0.0953, 0.1889, 0.5077], ["Sr", 0.29, 0.0246, 0.5352], ["Sr", 0.7241, 0.0809, 0.784], ["Si", 0.5092, 0.7094, 0.4986], ["Si", 0.6056, 0.5207, 0.5361], ["Si", 0.9508, 0.5276, 0.9364], ["O", 0.418, 0.5762, 0.7427], ["O", 0.5676, 0.6328, 0.4636], ["O", 0.5741, 0.5735, 0.8225], ["O", 0.3137, 0.393, 0.7603], ["O", 0.9899, 0.6454, 0.9484], ["O", 0.7201, 0.3316, 0.7369], ["Si", 0.1383, 0.0542, 0.8508], ["O", 0.9535, 0.2824, 0.6121], ["Si", 0.5438, 0.1952, 0.6466]]}, "structure_after_r2scan": {"lattice_angstrom": [[12.219, 0.0, 0.0], [0.0, 12.219, 0.0], [0.0, 0.0, 34.264]], "sites_fractional": [["In", 0.9999, 0.0066, 0.4458], ["In", 0.2616, 0.2462, 0.4495], ["In", 0.9697, 0.4977, 0.4512], ["In", 0.2934, 0.7874, 0.4538], ["In", 0.5132, 0.9547, 0.462], ["In", 0.7641, 0.2668, 0.4247], ["In", 0.4819, 0.4845, 0.4377], ["In", 0.7072, 0.7095, 0.4428], ["As", 0.126, 0.3802, 0.4097], ["As", 0.388, 0.1125, 0.4084], ["As", 0.1323, 0.8732, 0.4075], ["As", 0.3582, 0.6294, 0.402], ["As", 0.6148, 0.3812, 0.3916], ["As", 0.8765, 0.1104, 0.3951], ["As", 0.6183, 0.8686, 0.402], ["As", 0.8718, 0.6289, 0.4012], ["In", 0.0072, 0.2538, 0.359], ["In", 0.2544, 0.004, 0.36], ["In", 0.0049, 0.7548, 0.3584], ["In", 0.2411, 0.495, 0.3576], ["In", 0.487, 0.238, 0.3565], ["In", 0.7419, 0.9913, 0.3549], ["In", 0.4935, 0.7441, 0.3564], ["In", 0.7549, 0.5053, 0.3543], ["As", 0.125, 0.125, 0.312], ["As", 0.375, 0.375, 0.312], ["As", 0.125, 0.625, 0.312], ["As", 0.375, 0.875, 0.312], ["As", 0.625, 0.125, 0.312], ["As", 0.875, 0.375, 0.312], ["As", 0.625, 0.625, 0.312], ["As", 0.875, 0.875, 0.312], ["In", 0.0, 0.0, 0.2675], ["In", 0.25, 0.25, 0.2675], ["In", 0.0, 0.5, 0.2675], ["In", 0.25, 0.75, 0.2675], ["In", 0.5, 0.0, 0.2675], ["In", 0.75, 0.25, 0.2675], ["In", 0.5, 0.5, 0.2675], ["In", 0.75, 0.75, 0.2675], ["As", 0.125, 0.375, 0.2229], ["As", 0.375, 0.125, 0.2229], ["As", 0.125, 0.875, 0.2229], ["As", 0.375, 0.625, 0.2229], ["As", 0.625, 0.375, 0.2229], ["As", 0.875, 0.125, 0.2229], ["As", 0.625, 0.875, 0.2229], ["As", 0.875, 0.625, 0.2229], ["In", 0.0, 0.25, 0.1783], ["In", 0.25, 0.0, 0.1783], ["In", 0.0, 0.75, 0.1783], ["In", 0.25, 0.5, 0.1783], ["In", 0.5, 0.25, 0.1783], ["In", 0.75, 0.0, 0.1783], ["In", 0.5, 0.75, 0.1783], ["In", 0.75, 0.5, 0.1783], ["As", 0.125, 0.125, 0.1337], ["As", 0.375, 0.375, 0.1337], ["As", 0.125, 0.625, 0.1337], ["As", 0.375, 0.875, 0.1337], ["As", 0.625, 0.125, 0.1337], ["As", 0.875, 0.375, 0.1337], ["As", 0.625, 0.625, 0.1337], ["As", 0.875, 0.875, 0.1337], ["In", 0.9976, 0.0038, 0.0899], ["In", 0.2451, 0.259, 0.0863], ["In", 0.0095, 0.4897, 0.0884], ["In", 0.2505, 0.7489, 0.0879], ["In", 0.5017, 0.0004, 0.0894], ["In", 0.753, 0.2496, 0.0892], ["In", 0.4979, 0.5048, 0.0873], ["In", 0.748, 0.7496, 0.0888], ["As", 0.115, 0.3663, 0.0371], ["As", 0.3824, 0.1299, 0.0448], ["As", 0.1057, 0.8656, 0.0477], ["As", 0.3859, 0.6396, 0.0398], ["As", 0.6312, 0.3741, 0.0447], ["As", 0.8908, 0.1391, 0.0403], ["As", 0.6173, 0.8715, 0.0431], ["As", 0.8822, 0.6239, 0.0489], ["In", 0.0214, 0.1755, 0.9773], ["In", 0.2364, 0.0008, 0.0125], ["In", 0.9911, 0.7313, 0.9947], ["In", 0.2301, 0.5286, 0.0042], ["In", 0.5194, 0.2441, 0.9996], ["In", 0.7741, 0.9853, 0.0098], ["In", 0.4692, 0.8011, 0.989], ["In", 0.7696, 0.4927, 0.0046], ["Si", 0.7655, 0.404, 0.8869], ["Sr", 0.8286, 0.1096, 0.6005], ["O", 0.6952, 0.2326, 0.4771], ["O", 0.2775, 0.9443, 0.6158], ["Sr", 0.2663, 0.2783, 0.8239], ["O", 0.7179, 0.7611, 0.9246], ["Si", 0.684, 0.6754, 0.7271], ["O", 0.7985, 0.7474, 0.7188], ["O", 0.744, 0.6658, 0.8264], ["O", 0.606, 0.0881, 0.6185], ["O", 0.1501, 0.945, 0.814], ["Si", 0.3103, 0.5138, 0.7742], ["Si", 0.6423, 0.1555, 0.51], ["Sr", 0.4833, 0.8455, 0.8819], ["O", 0.769, 0.1168, 0.7195], ["O", 0.0833, 0.9619, 0.8876], ["O", 0.9388, 0.5449, 0.5117], ["O", 0.5559, 0.4208, 0.5148], ["Sr", 0.2351, 0.6893, 0.5679], ["O", 0.2646, 0.7565, 0.914], ["O", 0.0447, 0.235, 0.9197], ["O", 0.8472, 0.8384, 0.9831], ["O", 0.8602, 0.3112, 0.8846], ["O", 0.5063, 0.0236, 0.7732], ["Si", 0.0885, 0.6515, 0.6653], ["O", 0.468, 0.9414, 0.5802], ["O", 0.684, 0.9303, 0.7304], ["O", 0.2243, 0.1972, 0.5066], ["Si", 0.0959, 0.6172, 0.7541], ["O", 0.9, 0.8706, 0.9097], ["O", 0.2257, 0.3053, 0.6031], ["Si", 0.6954, 0.7792, 0.8064], ["O", 0.2414, 0.2203, 0.7163], ["Sr", 0.2595, 0.205, 0.9209], ["O", 0.6203, 0.8472, 0.8346], ["O", 0.6288, 0.028, 0.4976], ["Sr", 0.8292, 0.4163, 0.7695], ["O", 0.785, 0.2557, 0.665], ["Sr", 0.5016, 0.8677, 0.7284], ["O", 0.7978, 0.8517, 0.7883], ["Sr", 0.3407, 0.5758, 0.6705], ["O", 0.4025, 0.3528, 0.4703], ["O", 0.7243, 0.1673, 0.5465], ["Si", 0.9198, 0.2546, 0.6687], ["Sr", 0.2219, 0.1315, 0.6472], ["O", 0.3868, 0.6426, 0.8674], ["Si", 0.6687, 0.5754, 0.8468], ["O", 0.0235, 0.7632, 0.6643], ["O", 0.6753, 0.8851, 0.5989], ["Sr", 0.06, 0.4026, 0.5867], ["O", 0.4832, 0.2392, 0.8939], ["Si", 0.0371, 0.451, 0.7007], ["O", 0.5491, 0.3003, 0.6221], ["O", 0.0018, 0.0868, 0.8315], ["O", 0.3031, 0.1078, 0.7785], ["O", 0.7919, 0.7081, 0.4949], ["O", 0.6301, 0.6008, 0.8907], ["Sr", 0.5468, 0.4442, 0.7232], ["O", 0.8631, 0.3734, 0.4537], ["O", 0.0273, 0.4428, 0.9046], ["Si", 0.0021, 0.2018, 0.8075], ["Si", 0.5187, 0.4283, 0.6206], ["O", 0.2114, 0.4697, 0.9487], ["O", 0.0519, 0.1547, 0.4673], ["O", 0.1276, 0.8612, 0.5408], ["O", 0.1688, 0.6842, 0.9826], ["O", 0.826, 0.5093, 0.9061], ["O", 0.9664, 0.0292, 0.9534], ["O", 0.4345, 0.1251, 0.8374], ["O", 0.5053, 0.9348, 0.9507], ["Si", 0.5969, 0.024, 0.9405], ["O", 0.738, 0.5203, 0.5304], ["O", 0.2722, 0.8315, 0.7626], ["O", 0.0278, 0.7146, 0.7694], ["O", 0.8984, 0.9473, 0.7284], ["O", 0.842, 0.6832, 0.568], ["O", 0.0207, 0.2763, 0.5324], ["O", 0.1785, 0.582, 0.8803], ["Si", 0.9938, 0.3114, 0.8869], ["Sr", 0.8312, 0.3312, 0.5185], ["Sr", 0.8766, 0.8166, 0.6235], ["O", 0.7311, 0.4553, 0.8439], ["O", 0.5492, 0.633, 0.541], ["O", 0.236, 0.7629, 0.8384], ["O", 0.6565, 0.3647, 0.9098], ["O", 0.8332, 0.9894, 0.6562], ["Si", 0.6349, 0.6588, 0.9338], ["Si", 0.7044, 0.2229, 0.7023], ["O", 0.7112, 0.5505, 0.7361], ["O", 0.3902, 0.7491, 0.6133], ["Si", 0.5733, 0.9606, 0.6109], ["O", 0.3733, 0.3824, 0.691], ["O", 0.1959, 0.5758, 0.7816], ["Sr", 0.586, 0.6902, 0.6239], ["O", 0.3583, 0.4795, 0.8178], ["O", 0.2254, 0.4884, 0.5617], ["O", 0.9499, 0.3519, 0.6997], ["O", 0.3625, 0.9309, 0.8231], ["Si", 0.2687, 0.3491, 0.7144], ["O", 0.0841, 0.0675, 0.539], ["O", 0.2992, 0.863, 0.9771], ["O", 0.7228, 0.9683, 0.9449], ["O", 0.8988, 0.4266, 0.9708], ["Sr", 0.756, 0.883, 0.5288], ["O", 0.4644, 0.4454, 0.8841], ["Si", 0.1984, 0.1292, 0.7487], ["Si", 0.0236, 0.9431, 0.5381], ["Si", 0.8624, 0.0436, 0.6968], ["O", 0.1782, 0.6298, 0.6325], ["O", 0.6071, 0.1282, 0.9685], ["Si", 0.7982, 0.8548, 0.9391], ["O", 0.6299, 0.7339, 0.7673], ["O", 0.4973, 0.9066, 0.6477], ["O", 0.379, 0.3331, 0.5481], ["O", 0.9493, 0.9362, 0.4977], ["O", 0.6725, 0.5823, 0.9683], ["O", 0.0093, 0.538, 0.6662], ["Si", 0.7926, 0.8664, 0.7403], ["Sr", 0.0904, 0.8578, 0.7284], ["O", 0.8916, 0.2326, 0.787], ["O", 0.1127, 0.1967, 0.7783], ["O", 0.5961, 0.7042, 0.6935], ["O", 0.3757, 0.6991, 0.5005], ["Si", 0.2998, 0.3927, 0.58], ["O", 0.6436, 0.1884, 0.8396], ["O", 0.3921, 0.4547, 0.6083], ["Si", 0.1704, 0.4681, 0.9052], ["O", 0.4735, 0.3536, 0.9558], ["O", 0.9572, 0.1378, 0.6884], ["Si", 0.5433, 0.1517, 0.8644], ["O", 0.5157, 0.204, 0.5155], ["O", 0.5144, 0.711, 0.9401], ["O", 0.5708, 0.0468, 0.8938], ["Si", 0.4054, 0.0438, 0.8007], ["Si", 0.2076, 0.7859, 0.9558], ["O", 0.4066, 0.1401, 0.643], ["Si", 0.0094, 0.9361, 0.9248], ["Si", 0.8356, 0.6198, 0.5271], ["Si", 0.461, 0.3247, 0.5124], ["O", 0.0211, 0.504, 0.744], ["O", 0.5715, 0.811, 0.4955], ["O", 0.5854, 0.1913, 0.6852], ["O", 0.3527, 0.9299, 0.4784], ["O", 0.1515, 0.6426, 0.7094], ["O", 0.2051, 0.1186, 0.86], ["O", 0.0884, 0.8485, 0.9498], ["O", 0.5396, 0.5087, 0.6565], ["O", 0.0364, 0.2963, 0.8418], ["Si", 0.5226, 0.3558, 0.9126], ["O", 0.2197, 0.3669, 0.8825], ["O", 0.9289, 0.9428, 0.5718], ["Si", 0.2535, 0.8619, 0.8067], ["O", 0.6028, 0.4796, 0.5874], ["O", 0.1818, 0.1233, 0.9768], ["O", 0.1615, 0.4089, 0.6943], ["Si", 0.2597, 0.6837, 0.8743], ["O", 0.1595, 0.0352, 0.7212], ["Si", 0.4419, 0.5318, 0.8497], ["Si", 0.3911, 0.8815, 0.6163], ["Si", 0.0908, 0.1809, 0.5118], ["Sr", 0.2873, 0.0109, 0.5404], ["Sr", 0.7062, 0.0732, 0.7884], ["Si", 0.5084, 0.6963, 0.5004], ["Si", 0.6101, 0.514, 0.5422], ["Si", 0.9297, 0.509, 0.9358], ["O", 0.3921, 0.5659, 0.7441], ["O", 0.5649, 0.6181, 0.4656], ["O", 0.5512, 0.5597, 0.8247], ["O", 0.2755, 0.3872, 0.7605], ["O", 0.9708, 0.6272, 0.9464], ["O", 0.6918, 0.3108, 0.7358], ["Si", 0.1141, 0.0306, 0.8487], ["O", 0.9662, 0.264, 0.6257], ["Si", 0.5273, 0.1804, 0.6423]]}, "definitions": "The barrier for holes is the channel's valence edge less the insulator's, and that for electrons is the insulator's conduction edge less the channel's. By our own rule, the glass's valence edge passes over one filled level for every 20 anions, which in oxides usually puts it 0.2 to 0.7 eV under the highest, and with nitrogen can put it further. Its conduction edge passes over up to as many empty levels that are spread over fewer than ten atoms.", "run_times": ["r²SCAN and HSE06 on the channel's crystal in our DFT code (8 atoms): 52 s on 16 vCPUs (AMD EPYC).", "melt, quench and vibrations of the glass with PET-MAD, 6 runs (108 atoms): 1,005 to 2,732 s each on 4 vCPUs (AMD EPYC, Intel Xeon).", "r²SCAN relaxation of the glass in our DFT code, 6 runs (108 atoms): 101 to 425 s each on 16 vCPUs (AMD EPYC, Intel Xeon).", "levels of the glass in our DFT code, once with HSE06 and twice with dielectric-dependent PBE0, 6 runs (108 atoms): 180 to 678 s each on 16 vCPUs (AMD EPYC, Intel Xeon).", "melt and quench of the insulator on the channel with PET-MAD, 10 runs (262 atoms): 1,154 to 1,690 s each on 16 vCPUs (AMD EPYC).", "r²SCAN relaxation of the stack in our DFT code, 10 runs (262 atoms): 477 to 724 s each on 16 vCPUs (Intel Xeon)."]}